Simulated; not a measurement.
{"formula": "ZnGa2AlAs4", "space_group": "I-42m", "property": "orbital make-up of the electronic states", "method": {"name": "r²SCAN, with Löwdin's projections of the states", "program": "our DFT code", "known_error": "In our tests on 61 crystals, our DFT code and VASP agreed within 0.05 eV on a centre and 1 point on a share nine times in ten, but another choice of orbitals often changes a share by 10 to 60% of itself, and typically moves a centre by 0.1 eV, or by 0.3 for an early metal's d and 0.7 for a metal's p."}, "notes": ["Our DFT code projects the states on free atoms' orbitals, made orthogonal by Löwdin's method, and our own script averages over energy, so counts and shares are approximate.", "A shell's centre is the mean energy of the middle 80% of its filled states, over all its element's atoms, and its marks are the means around their 10% and 90% points. Its count includes its share of the bonds, so a formally empty shell has one too.", "In our tests against measurement (in arXiv:1505.05245 and arXiv:2007.11150), r²SCAN put the d states of Zn and Cd 1.6 to 3.2 eV too high.", "Energies are from the Fermi level, and states are counted down to −17 eV. A shell may have gaps between its marks, so its centre is a mean and needn't be a level. Weight in a distant band can pull a mark far out, and the centre too.", "Densities of states are of both spins, and are converged to about 5%, except beside narrow peaks and in dips. Those at the Fermi level are averaged over about 0.1 eV, so beside a steep edge they take in its tail.", "The rest of the states lies in shells that aren't named, such as most elements' outer s, or in no orbital, as between the atoms. Most metals' empty p shells aren't projected on, so their neighbours' counts and shares take in part of that weight."], "values": {"filled_shells": {"Zn 3d": {"electrons_per_atom": 10.0, "centre_eV": -6.53, "lower_mark_eV": -6.7, "upper_mark_eV": -6.2}, "Ga 4s": {"electrons_per_atom": 1.1, "centre_eV": -6.57, "lower_mark_eV": -11.4, "upper_mark_eV": -3.4}, "Ga 4p": {"electrons_per_atom": 1.8, "centre_eV": null, "lower_mark_eV": null, "upper_mark_eV": -0.9}, "Al 3p": {"electrons_per_atom": 1.8, "centre_eV": null, "lower_mark_eV": null, "upper_mark_eV": -0.9}, "As 4s": {"electrons_per_atom": 1.5, "centre_eV": -10.44, "lower_mark_eV": -11.7, "upper_mark_eV": -6.0}, "As 4p": {"electrons_per_atom": 3.8, "centre_eV": -2.33, "lower_mark_eV": -5.5, "upper_mark_eV": -0.5}}, "states_at_the_fermi_level_per_eV_per_atom": 0.33, "mean_states_per_eV_per_atom_in_ranges_from_the_fermi_level": {"−1.5 to 0 eV": 0.62, "−0.3 to 0 eV": 0.52, "0 to 0.3 eV": 0.27, "0 to 1.5 eV": 0.083}, "shares_at_the_fermi_level_percent": {"As 4p": 83, "Ga 4p": 7, "Al 3p": 3, "Zn 3d": 2, "As 4s": 1, "the rest": 4}, "states_at_the_fermi_level_per_eV_per_atom_of_its_element": {"Zn 3d": 0.043, "Ga 4s": 0.006, "Ga 4p": 0.089, "Al 3p": 0.083, "As 4s": 0.007, "As 4p": 0.54}}, "structure": {"cell": {"a": 5.652, "c": 11.344}, "sites": [["Zn", "2a", 0, 0, 0], ["Ga", "4d", 0, 0.5, 0.25], ["Al", "2b", 0, 0, 0.5], ["As", "8i", 0.2488, 0.2488, 0.1245]], "relaxed_in": "r²SCAN", "starting_structure": "a calculated one from the Alexandria database"}, "ground_state": {"method": "r²SCAN", "program": "our DFT code", "energy_above_hull_meV_per_atom": 64, "magnetic_order": "none"}, "notes_on_the_results": {"notes": ["Part of Ga 4p lies far down, among the s bands, which pull its lower mark down to −10.8 eV, and can pull its centre too, which comes out at −4.21 eV, so neither is given as a value.", "Part of Al 3p lies far down, among the s bands, which pull its lower mark down to −10.9 eV, and can pull its centre too, which comes out at −4.36 eV, so neither is given as a value.", "Within 1.5 eV of the Fermi level the density of states, per eV and atom and averaged over about 0.1 eV, is highest (0.80) at −1.20 eV. Within 1.5 eV of the Fermi level it is lowest (0.000) at +1.40 eV."]}, "run_times": {"this_property": ["Our DFT code, r²SCAN single point with density of states (8 atoms, 7×7×7 k-mesh, 13×13×13 k-mesh for the density of states): 25 s on 16 vCPUs (AMD EPYC)."]}}